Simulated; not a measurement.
{"formula": "Ba6Ca", "space_group": "R-3m", "property": "magnetic moments under pressure", "method": {"name": "r²SCAN, from cells of slightly less and more volume with the shape and atoms relaxed, at 0 K", "program": "dft", "known_error": "In our tests of r²SCAN on three strongly magnetic metals, the net moment's fall with pressure was within 12% of the measured one in two of them, but three times too small in YFe₂, and in 29 crystals whose d ln m/d ln V was 1 or more, another meta-GGA found no magnetic order in half, and typically differed by a factor of two in the rest."}, "caution": "The crystal's structure or ground state is in some doubt; see the notes after the results.", "values": {"log_moment_slope_with_log_volume": 0.1, "hydrostatic_bulk_modulus_GPa": 9.2}, "structure": {"cell": {"a": 7.039, "c": 30.338}, "sites": [["Ba", "6c", 0, 0, 0.1398], ["Ba", "6c", 0, 0, 0.2872], ["Ba", "6c", 0, 0, 0.427], ["Ca", "3a", 0, 0, 0]], "relaxed_in": "r²SCAN", "starting_structure": "a calculated one from the Alexandria database"}, "ground_state": {"method": "r²SCAN", "program": "dft", "energy_above_hull_meV_per_atom": 0, "magnetic_order": "antiferromagnetic"}, "notes_on_the_results": {"notes": ["With 2% less and more volume (steps of 0.02 in ln V), and the shape and atoms relaxed, in the same magnetic order, the pressure changes by +0.19 and −0.18 GPa, which is a bulk modulus of 9.2 GPa. Each 1% of volume changes a by 0.33% and c by 0.33%.", "The integral of the spin density's size, which is 0.59 μB per atom, changes by −0.24% when squeezed and by +0.16% when stretched, so d ln m/d ln V is 0.10.", "The remaining notes are on the crystal's structure and ground state.", "DFT often gives a metal weak moments that the real one lacks, so this one's may not be real.", "In its magnetic order, a distortion strains the crystal by up to 0.9% and shifts atoms by up to 0.06 Å, which is averaged out in the structure that is given."]}, "run_times": {"this_property": ["r²SCAN relaxation in a fixed cell, 7 runs (14 atoms, 120 k-points, spin-polarised): from 60 s (1 step) to 2.3 min (2 steps) on 16 vCPUs (AMD EPYC), summing to 13 min."]}}